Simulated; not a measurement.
{"formula": "CsNaPbS2", "space_group": "C2/m", "property": "relaxed structure and formation energy", "method": {"name": "r²SCAN+rVV10", "program": "dft"}, "notes": ["A learned potential took the relaxation's first steps, and DFT finished it. No distortion of lower symmetry was looked for, except any that an order of spins or orbitals brings, so the crystal may be unstable against one.", "The values with spin–orbit coupling rest on a further run, with no atom moved. All the others leave it out. In our tests on four compounds of Pb, formation energies lay 0.12 eV per atom below measured enthalpies on average without the coupling, and 0.03 below with it.", "The hull is built from a list of measured and predicted phases of these elements, in the same method. Most of those were relaxed by a learned potential and then loosely by DFT, which in a few left the potential's cell as it was.", "Without spin–orbit coupling, which lowers free atoms of Tl, Pb, Bi and Po, the cohesive energy is too high.", "A label such as S1 counts that element's sites, in the structure's order.", "The formation energy is relative to bcc Cs, bcc Na, fcc Pb and orthorhombic S₈.", "Our list of phases has no other structure of this formula, so none was compared.", "The gap in r²SCAN+rVV10 is typically 20 to 30% too narrow, by our tests.", "With spin–orbit coupling a gap in r²SCAN+rVV10 is usually too narrow, so it needn't be nearer the real one than the gap without."], "structure": {"cell": {"a": 14.846, "b": 4.681, "c": 9.624, "beta": 94.09}, "sites": [["Cs", "4i", 0.1657, 0, 0.1751], ["Na", "4i", 0.1903, 0, 0.5632], ["Pb", "4i", 0.4487, 0, 0.2863], ["S", "4i", 0.1414, 0, 0.8222], ["S", "4i", 0.3727, 0, 0.5303]], "relaxed_in": "r²SCAN+rVV10", "before_relaxation": {"source": "a calculated one from the Alexandria database", "space_group": "C2/m", "cell": {"a": 15.327, "b": 4.791, "c": 9.802, "beta": 96.26}, "sites": [["Cs", "4i", 0.1695, 0, 0.1658], ["Na", "4i", 0.1891, 0, 0.5577], ["Pb", "4i", 0.4437, 0, 0.2996], ["S", "4i", 0.1416, 0, 0.8142], ["S", "4i", 0.3712, 0, 0.5425]]}}, "values": {"formation_energy_eV_per_atom": -1.016, "energy_above_hull_meV_per_atom": 46, "cohesive_energy_eV_per_atom": 3.25, "band_gap_eV": 2.05, "gap_is_direct": false, "least_direct_gap_eV": 2.21, "density_g_per_cm3": 4.25, "volume_Å3_per_atom": 33.36, "magnetic_order": "none", "formation_energy_with_spin_orbit_eV_per_atom": -0.979, "band_gap_with_spin_orbit_eV": 1.84, "least_direct_gap_with_spin_orbit_eV": 2.0, "dimensions_of_bonding": 3, "is_polar": false, "nearest_neighbours_Å": {"Na–S": 2.65, "Pb–S": 2.68, "Cs–S": 3.39}, "neighbours": {"Cs": "5 S (1 at 3.39, 2 at 3.70 and 2 at 3.75 Å) and 1 Na at 3.73 Å [2 more S at 4.43 to 4.56 Å]", "Na": "4 S (3 at 2.65 and 1 at 2.75 Å) [NaS₄ tetrahedron, angles 102 to 124°]", "Pb": "4 S (1 at 2.68, 2 at 2.86 and 1 at 3.08 Å) [PbS₄, with angles of 84, 96, 110 and 125°]", "S1": "1 Na at 2.65 Å, 2 Pb at 2.86 Å and 3 Cs (1 at 3.39 and 2 at 3.70 Å)", "S2": "3 Na (2 at 2.65 and 1 at 2.75 Å), 2 Pb at 2.68 and 3.08 Å and 2 Cs at 3.75 Å"}, "shortest_distances_of_other_pairs_Å": {"Na–Na": 3.23, "Na–Pb": 3.5}, "lowest_mixture_of_other_formulas": [{"formula": "CsNaS", "space_group": "P4/nmm", "share_of_atoms": 0.6, "formation_energy_eV_per_atom": -1.323, "structure_is_from": "the Materials Project"}, {"formula": "PbS", "space_group": "Fm-3m", "share_of_atoms": 0.4, "formation_energy_eV_per_atom": -0.671, "structure_is_from": "the Materials Project"}], "energy_above_that_mixture_meV_per_atom": 46}, "notes_on_the_results": {"notes": ["Through its 4 S, Na shares edges with 2 Na and 2 Pb, and corners with 2 Na (Na–S–Na 124°) and 4 Pb. Through its 4 S, Pb shares edges with 2 Na and 1 Pb, and corners with 4 Na and 2 Pb (Pb–S–Pb 110°). That count leaves out Cs.", "No moments survive from a start with parallel spins.", "The band gap is indirect, from a point near k = (0.95, 0.31, −0.48) to the zone-boundary point k = (1, 0, 0). The least direct gap lies at a point near k = (0.51, 0, −0.06). Here k is in the reciprocal axes of the conventional cell."], "on_the_method": {"known_error": "On compounds with a large volume per atom in our tests, it missed measured formation enthalpies by 0.06 eV per atom and volumes by 1.7% on average. Its competing phases and elements may have used any of our builds. Put on one zero, their energies agreed within 0.13 meV per atom in nine of ten, but about one magnetic run in fifty ended in another state."}}, "run_times": {"relaxation_and_ground_state": ["The learned potential PET-MAD, first guess at the structure, which DFT may not use (10 atoms): 15 s on 4 vCPUs (Intel Xeon).", "r²SCAN+rVV10 single point, 2 runs (10 atoms): 7 s (24 k-points) and 21 s (30 k-points, spin-polarised) on 4 vCPUs (Intel Xeon).", "r²SCAN+rVV10 single point (10 atoms, 120 k-points): 7 s on 16 vCPUs (Intel Xeon).", "r²SCAN+rVV10 relaxation (10 atoms, 30 k-points, 8 steps): 8 s on 16 vCPUs (Intel Xeon).", "r²SCAN+rVV10 single point with band energies (10 atoms, 30 k-points, bands at 79 k-points): 7 s on 16 vCPUs (Intel Xeon).", "r²SCAN+rVV10 single point with band energies, 2 runs (10 atoms, 30 k-points): 14 s (bands at 32 k-points) and 18 s (bands at 26 k-points) on 4 vCPUs (Intel Xeon).", "r²SCAN+rVV10+SOC single point with band energies, 2 runs (10 atoms, 24 k-points): 8 s (bands at 13 k-points) and 11 s (with a search for the band edges over many further k-points) on 16 vCPUs (Intel Xeon).", "Together these used 16 vCPU-minutes."]}}